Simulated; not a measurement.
{"formula": "AlTaO4", "space_group": "P2_1/c", "property": "Bader charges", "method": {"name": "r²SCAN, with Bader's analysis of the density", "program": "our DFT code", "known_error": "In our tests on over 100 crystals, our DFT code's and VASP's mean charges of an element differed by 0.01 e in the median, and by about 0.3 e at most, in perchlorates, where our DFT code's match a calculation with all the electrons."}, "notes": ["Sites are numbered by element in the order of the structure's list, and are given only where an element's atoms differ by 0.05 e or more.", "A Bader charge is not an oxidation state: in a salt it's usually smaller, and in an alloy it also counts how the atoms share the space.", "Our own script averages the atoms' charges, and gives any maximum of the density on a bond between two like atoms of a non-metal or metalloid to those atoms.", "The values leave out spin–orbit coupling.", "The remaining notes are on the crystal's structure and ground state.", "The gap in r²SCAN is typically 20 to 30% too narrow, by our tests."], "values": {"mean_charges_e": {"Al": 2.6, "Ta": 3.08, "O": -1.42}, "charges_of_unlike_sites_e": {"O1": -1.46, "O2": -1.38}, "mean_basin_volumes_Å3": {"Al": 3.3, "Ta": 8.8, "O": 12.5}}, "structure": {"cell": {"a": 5.416, "b": 4.599, "c": 5.479, "beta": 114.49}, "sites": [["Al", "2a", 0, 0, 0], ["Ta", "2d", 0.5, 0, 0.5], ["O", "4e", 0.1497, 0.2009, 0.3477], ["O", "4e", 0.3404, 0.6884, 0.6437]], "relaxed_in": "r²SCAN", "starting_structure": "a calculated one from the Alexandria database"}, "ground_state": {"method": "r²SCAN", "program": "our DFT code", "energy_above_hull_meV_per_atom": 64, "magnetic_order": "none"}, "notes_on_the_results": {"notes": ["The remaining notes are on the crystal's structure and ground state.", "The crystal lies 64 meV per atom above another structure of this formula, a measured one (COD 9004254) in space group Pbcn."]}, "run_times": {"this_property": ["Our DFT code, r²SCAN single point with Bader charges (12 atoms, 320 k-points): 23 s on 4 vCPUs (AMD EPYC)."]}}